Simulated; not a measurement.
{"material": "P2/c InNbO₄(110) on R-3c InF₃(10-14)", "family": "junctions of semiconductors and insulators", "design": {"substrate": "InF3", "film": "InNbO4", "fit": 1}, "method": "One abrupt interface between two stoichiometric slabs in vacuum, at 0 K, with the film strained to the substrate. Indices are on the axes of each space group's standard setting. Each crystal was relaxed beforehand in r²SCAN+rVV10 in VASP. The learned potential PET-MAD ranked its faces and endings, and with D3 chose the arrangement, and but for magnetic metals and some other magnets set the film's thinning and inner displacements and each slab's far face, which DFT holds as they are. r²SCAN+rVV10 in our DFT code (PAW, 480 eV, dipole correction) relaxed up to 6 Å on each side of the interface, and the same atoms of each slab alone, for up to three pairs of endings. The values are those of the pair with the highest work of separation less the cost of its two cuts, which is the potential's less what the bare slabs gain in DFT. Band edges are those of the unstrained bulk crystals in HSE06, plus any spin–orbit shift from r²SCAN in VASP, lined up by the atoms' potentials in each slab's middle, and followed to the interface along any field there.", "check_against_measurements": {"summary": "The valence offsets were compared with published measurements on 103 pairs, whatever face was measured, and the conduction offsets on 40, many of them derived from measured gaps. They were 0.91 and 0.93 eV off (root mean square). Half of the valence offsets were within 0.38 eV, but 19 missed by over 1 eV, and the worst by 3.9 eV. Sorted afterwards, those with a face that is said to be made neutral by a partly filled plane, or with a warning of a field, did no better than predicting no change, and those with a gap of over 6 eV were about 1.2 eV off. The work and the dipole are unchecked. About a fifth of the library was added after this comparison: most of its magnets, ordered alloys and semimetals, every crystal of over 24 atoms, and those with Pr, Nd or a noble gas.", "properties": {"valence offset": {"bar": "missed, with a mean error in a change of 0.92 eV, against a bar of 0.35 and 1.76 for predicting no change", "least_change_taken_as_resolved": "0.95 eV"}, "conduction offset": {"bar": "missed, with a mean error in a change of 0.70 eV, against a bar of 0.35 and 1.42 for predicting no change", "least_change_taken_as_resolved": "0.95 eV"}}}, "known_limit": "Our DFT code often warns that a k-mesh, which is shifted off Γ, lacks the crystal's symmetry. For 107 bulk crystals with that warning, the HSE06 gaps were within 0.1 eV of VASP's. Its effect on the slabs is untested.", "warnings": ["Nothing tests how far the two crystals would react in time, or whether this interface could be grown. Other faces, endings or oxygen contents can give very different values."], "caution": "Some of these results are doubtful; see the notes after them.", "substrate": {"formula": "InF3", "space_group": "R-3c", "lattice_lengths_A": [5.083, 5.083, 14.821], "face": "(10-14)", "cells_in_the_ending": 1, "outer_planes_before_relaxing": "F₂, In₂F₂ at 1.0 Å, F₂ at 1.9 Å, F₂ at 2.8 Å", "on_the_relaxed_bare_face": "each element's outermost atom lies at a depth of 0.0 Å for F and 1.6 Å for In", "hse06_gap_eV": 6.44, "r2scan_rvv10_gap_without_spin_orbit_coupling_eV": 5.04, "spin_orbit_coupling_included": true, "bare_ionisation_energy_eV": 12.37, "bare_electron_affinity_eV": 5.93}, "film": {"formula": "InNbO4", "space_group": "P2/c", "lattice_lengths_A": [4.849, 5.783, 5.146], "face": "(110)", "cells_in_the_ending": 1, "outer_planes_before_relaxing": "InNbO₂, O₂ at 0.8 Å, O₂ at 2.0 Å, InNbO₂ at 2.7 Å", "on_the_relaxed_bare_face": "each element's outermost atom lies at a depth of 0.0 Å for O, 0.6 Å for In and 0.7 Å for Nb", "note": "The lattice lengths are the unstrained crystal's, and the bare levels the strained film's.", "hse06_gap_eV": 4.87, "r2scan_rvv10_gap_without_spin_orbit_coupling_eV": 3.82, "spin_orbit_coupling_included": true, "bare_ionisation_energy_eV": 8.0, "bare_electron_affinity_eV": 3.14}, "fit": "1 cell of InNbO₄(110) on 1 of InF₃(10-14), with [001] along [1-210], in 39.0 Å² and 116 atoms; the film is strained by +1.8% and −1.3% in the plane and +0.0% along its normal", "values": {"valence_offset_eV": 1.42, "conduction_offset_eV": -0.15, "work_of_separation_J_per_m2": 2.24, "shortest_distance_across_A": 2.09, "interface_dipole_eV": -2.94, "alignment": "between types I and II, as the two conduction edges are nearly level"}, "standard_errors": {}, "definitions": {"valence_offset_eV": "The film's valence edge less the substrate's.", "conduction_offset_eV": "The film's conduction edge less the substrate's.", "work_of_separation_J_per_m2": "The energy to part the interface into two relaxed slabs, with the film still strained.", "shortest_distance_across_A": "The shortest distance between an atom of the substrate and one of the film.", "interface_dipole_eV": "How far joining raises the film's levels against the substrate's, from where a common vacuum level puts them."}, "search": ["the learned potential PET-MAD, with D3's dispersion, relaxed 32 placings, and has a work of separation of 2.15 J/m² for this one", "InF₃ ends, before relaxing and in one cell of its face, in F₂, In₂F₂ at 1.0 Å, F₂ at 1.9 Å, F₂ at 2.8 Å", "InNbO₄ ends, before relaxing and in one cell of its face, in InNbO₂, O₂ at 0.8 Å, O₂ at 2.0 Å, InNbO₂ at 2.7 Å"], "other_endings": [], "bonding": "shortest distance across 2.09 Å (In–F, the film's atom first); contacts within 1.17 times their covalent radii and 0.7 Å of both atoms' shortest: In–F 5.1 per nm² at 2.09–2.18 Å, Nb–F 5.1 per nm² at 2.10–2.19 Å, O–In 7.7 per nm² at 2.13–2.43 Å", "structure": {"cell_A": [[5.083, 0.0, 0.0], [0.0, 7.672, 0.0], [0.0, 0.0, 51.2]], "symbols": "F F In In F F F F F F In In F F F F F F In In F F F F F F In In F F F F F F In In F F F F F F In In F F F F F F In In F F F F O O Nb In O O O O In Nb O O O O Nb In O O O O In Nb O O O O Nb In O O O O In Nb O O O O Nb In O O O O In Nb O O O O Nb In O O O O In Nb O O", "substrate_atoms": 56, "positions_from_the_learned_potential_A": [[1.12, 3.41, 6.51], [3.95, 7.29, 6.54], [5.02, 6.64, 8.02], [0.07, 2.79, 8.01], [0.83, 0.86, 8.14], [4.27, 4.7, 8.11], [3.44, 2.08, 8.93], [1.65, 5.92, 8.93], [4.16, 6.97, 9.88], [0.93, 3.14, 9.86], [2.57, 2.33, 10.83], [2.51, 6.17, 10.84], [3.33, 4.26, 10.85], [1.75, 0.43, 10.86], [0.84, 5.42, 11.78], [4.25, 1.59, 11.78], [1.67, 2.64, 12.69], [3.41, 6.48, 12.69], [0.0, 5.71, 13.66], [0.0, 1.87, 13.66], [0.81, 7.63, 13.66], [4.28, 3.79, 13.66], [3.41, 1.11, 14.63], [1.67, 4.94, 14.63], [4.21, 6.01, 15.53], [0.87, 2.17, 15.53], [2.54, 1.4, 16.49], [2.54, 5.24, 16.49], [3.35, 3.32, 16.49], [1.74, 7.16, 16.49], [0.87, 4.47, 17.46], [4.21, 0.64, 17.46], [1.67, 1.7, 18.36], [3.41, 5.54, 18.36], [0.0, 4.77, 19.33], [0.0, 0.94, 19.33], [0.81, 6.69, 19.33], [4.28, 2.85, 19.33], [3.41, 0.17, 20.3], [1.67, 4.0, 20.3], [4.17, 5.05, 21.19], [0.9, 1.23, 21.18], [2.62, 0.5, 22.15], [2.45, 4.33, 22.18], [3.32, 2.46, 22.16], [1.77, 6.29, 22.18], [0.84, 3.86, 23.45], [4.21, 7.6, 23.41], [1.58, 1.08, 23.82], [3.44, 4.82, 23.94], [4.93, 4.41, 25.26], [0.17, 0.52, 25.16], [1.28, 5.97, 25.07], [3.77, 2.02, 25.06], [4.13, 6.55, 25.89], [1.0, 2.75, 25.86], [0.5, 2.25, 44.64], [0.03, 6.37, 44.69], [0.02, 0.48, 44.02], [0.33, 4.31, 44.09], [3.39, 0.84, 43.62], [2.18, 4.94, 43.46], [0.87, 0.22, 42.37], [4.41, 3.97, 42.28], [2.69, 1.11, 41.67], [2.76, 4.96, 41.73], [3.5, 6.69, 41.49], [1.81, 3.01, 41.47], [1.13, 5.29, 40.67], [4.48, 1.63, 40.61], [0.19, 3.32, 40.43], [0.17, 7.14, 40.38], [3.68, 4.35, 39.89], [1.91, 0.52, 39.72], [0.93, 3.25, 38.69], [4.3, 7.1, 38.52], [2.68, 4.3, 38.03], [2.69, 0.48, 38.0], [3.45, 2.19, 37.81], [1.74, 6.17, 37.78], [1.09, 0.78, 36.93], [4.45, 4.76, 36.89], [0.13, 6.47, 36.71], [0.14, 2.65, 36.68], [3.62, 7.52, 36.18], [1.9, 3.69, 36.02], [0.88, 6.42, 34.98], [4.25, 2.59, 34.81], [2.63, 7.46, 34.32], [2.64, 3.64, 34.28], [3.4, 5.36, 34.1], [1.68, 1.66, 34.07], [1.04, 3.95, 33.21], [4.4, 0.25, 33.18], [0.08, 1.97, 33.0], [0.09, 5.82, 32.96], [3.56, 3.02, 32.47], [1.85, 6.86, 32.3], [0.85, 1.91, 31.28], [4.19, 5.76, 31.11], [2.59, 2.99, 30.61], [2.6, 6.8, 30.57], [3.37, 0.84, 30.39], [1.63, 4.84, 30.35], [1.0, 7.1, 29.46], [4.37, 3.42, 29.5], [0.02, 5.13, 29.25], [0.09, 1.31, 29.3], [3.49, 6.18, 28.76], [1.84, 2.39, 28.62], [0.68, 5.03, 27.52], [4.24, 1.3, 27.45], [2.39, 6.1, 26.95], [2.71, 2.2, 26.97], [3.27, 4.03, 26.61], [1.78, 0.46, 26.55]], "relaxed_positions_A": [[1.12, 3.41, 6.51], [3.95, 7.29, 6.54], [5.02, 6.64, 8.02], [0.07, 2.79, 8.01], [0.83, 0.86, 8.14], [4.27, 4.7, 8.11], [3.44, 2.08, 8.93], [1.65, 5.92, 8.93], [4.16, 6.97, 9.88], [0.93, 3.14, 9.86], [2.57, 2.33, 10.83], [2.51, 6.17, 10.84], [3.33, 4.26, 10.85], [1.75, 0.43, 10.86], [0.84, 5.42, 11.78], [4.25, 1.59, 11.78], [1.67, 2.64, 12.69], [3.41, 6.48, 12.69], [0.0, 5.71, 13.66], [0.0, 1.87, 13.66], [0.81, 7.63, 13.66], [4.28, 3.79, 13.66], [3.41, 1.11, 14.63], [1.67, 4.94, 14.63], [4.21, 6.01, 15.53], [0.87, 2.17, 15.53], [2.54, 1.4, 16.49], [2.54, 5.24, 16.49], [3.35, 3.32, 16.49], [1.74, 7.16, 16.49], [0.87, 4.47, 17.46], [4.21, 0.64, 17.46], [1.67, 1.7, 18.36], [3.41, 5.54, 18.36], [0.0, 4.77, 19.33], [0.0, 0.94, 19.33], [0.81, 6.69, 19.33], [4.28, 2.85, 19.33], [3.41, 0.17, 20.3], [1.67, 4.0, 20.3], [4.16, 5.05, 21.17], [0.91, 1.23, 21.16], [2.63, 0.51, 22.16], [2.45, 4.34, 22.18], [3.31, 2.47, 22.14], [1.77, 6.3, 22.15], [0.83, 3.87, 23.44], [4.2, 7.62, 23.42], [1.56, 1.07, 23.82], [3.45, 4.83, 23.92], [4.93, 4.43, 25.26], [0.15, 0.55, 25.19], [1.28, 5.98, 25.04], [3.76, 2.07, 25.01], [4.12, 6.55, 25.85], [1.02, 2.75, 25.81], [0.52, 2.23, 44.59], [0.04, 6.35, 44.65], [0.04, 0.47, 43.98], [0.34, 4.29, 44.05], [3.4, 0.83, 43.57], [2.19, 4.92, 43.42], [0.89, 0.21, 42.33], [4.43, 3.95, 42.24], [2.71, 1.1, 41.63], [2.77, 4.94, 41.69], [3.51, 6.67, 41.45], [1.83, 2.99, 41.43], [1.14, 5.28, 40.63], [4.49, 1.61, 40.56], [0.2, 3.31, 40.38], [0.18, 7.12, 40.34], [3.69, 4.34, 39.84], [1.92, 0.5, 39.68], [0.94, 3.24, 38.65], [4.31, 7.08, 38.48], [2.7, 4.28, 37.99], [2.71, 0.46, 37.95], [3.47, 2.17, 37.77], [1.75, 6.15, 37.74], [1.1, 0.77, 36.88], [4.47, 4.74, 36.85], [0.14, 6.45, 36.67], [0.15, 2.63, 36.63], [3.63, 7.51, 36.14], [1.91, 3.68, 35.97], [0.89, 6.4, 34.94], [4.26, 2.57, 34.77], [2.64, 7.45, 34.27], [2.66, 3.63, 34.24], [3.42, 5.34, 34.05], [1.7, 1.65, 34.02], [1.05, 3.93, 33.17], [4.42, 0.23, 33.14], [0.09, 1.95, 32.95], [0.1, 5.8, 32.92], [3.58, 3.0, 32.42], [1.86, 6.84, 32.26], [0.86, 1.89, 31.23], [4.2, 5.73, 31.06], [2.6, 2.97, 30.57], [2.61, 6.79, 30.53], [3.38, 0.82, 30.35], [1.64, 4.83, 30.3], [1.02, 7.08, 29.4], [4.37, 3.4, 29.44], [0.02, 5.11, 29.21], [0.1, 1.3, 29.24], [3.51, 6.18, 28.71], [1.85, 2.38, 28.58], [0.68, 5.01, 27.47], [4.26, 1.28, 27.37], [2.39, 6.11, 26.92], [2.72, 2.2, 26.93], [3.27, 4.04, 26.6], [1.8, 0.46, 26.53]], "largest_force_eV_per_A": 0.04}, "notes_on_the_results": {"warnings": ["The calculated cell of InF₃ differs in shape from its measured one by over 5%, so the fit and the strains may not be the real crystal's."]}, "run_times": ["structure search with the learned potential PET-MAD and D3 (116 atoms): 342 s on 16 vCPUs (AMD EPYC).", "r²SCAN+rVV10 potentials and edges of a bulk crystal in our DFT code, 2 runs (8 to 12 atoms): 7 to 10 s each on 16 vCPUs (AMD EPYC).", "HSE06 band edges of a bulk crystal in our DFT code, 2 runs (8 to 12 atoms): 8 to 10 s each on 16 vCPUs (AMD EPYC, Intel Xeon).", "r²SCAN+rVV10 relaxation of a slab in our DFT code, 3 runs (56 to 116 atoms): 29 to 200 s each on 16 vCPUs (AMD EPYC, Intel Xeon).", "r²SCAN+rVV10 single point of a slab in our DFT code, 3 runs (56 to 116 atoms): 22 to 80 s each on 16 vCPUs (AMD EPYC, Intel Xeon)."]}